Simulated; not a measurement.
{"formula": "Cu2ZnSiS4", "space_group": "I-42m", "property": "spin–orbit splittings at the band edges", "method": {"name": "r²SCAN with spin–orbit coupling", "program": "dft", "known_error": "In our tests on 11 semiconductors with no atom heavier than tellurium, r²SCAN's split-off energies were typically 5% under the measured ones (in Carrier and Wei, arXiv:cond-mat/0403409), while its gaps are usually too narrow, and its spin splittings have had only one test against measurement (Sakano et al., arXiv:1205.3005)."}, "notes": ["The bands, and so the gap, were made self-consistent with spin–orbit coupling, with no atom moved.", "The remaining notes are on the crystal's structure and ground state.", "r²SCAN puts Cu's and Ag's filled d levels too high, so such a compound's gap is typically 0.6 to 1.1 eV too narrow, and can close."], "structure": {"cell": {"a": 5.225, "c": 10.486}, "sites": [["Cu", "4d", 0, 0.5, 0.25], ["Zn", "2a", 0, 0, 0], ["Si", "2b", 0, 0, 0.5], ["S", "8i", 0.2333, 0.2333, 0.3772]], "relaxed_in": "r²SCAN", "starting_structure": "a calculated one from the Alexandria database"}, "values": {"r²SCAN_gap_without_the_coupling_eV": 1.65, "r²SCAN_gap_with_the_coupling_eV": 1.63, "valence_top_at": "Γ", "conduction_bottom_at": "Γ", "valence_spin_splitting_meV": 0, "valence_spin_splitting_coefficient_α_eV_Å": 0.06, "conduction_spin_splitting_meV": 0, "conduction_spin_splitting_coefficient_α_eV_Å": "under 0.05"}, "measured": ["Measured on Cu2ZnSiS4 (α, orthorhombic): band gap 3.25 eV.", "Measured on Cu2ZnSiS4 (wurtz-stannite, Pmn21): band gap 2.97 eV (300 K, indirect).", "Measured on Cu2ZnSiS4 (orthorhombic, wurtzite-derived, Pmn21): band gap 2.94 eV."], "ground_state": {"method": "r²SCAN", "program": "dft", "energy_above_hull_meV_per_atom": 0, "magnetic_order": "none"}, "notes_on_the_results": {"notes": ["Without the coupling, neither edge is a threefold level that lies clear of the other bands, so no split-off energy is given.", "Spins at the valence edge: the band's two branches lie within 1 meV of each other. Near Γ they part by 2αk, with a linear coefficient α of 0.06 eV Å across [0 0 1] and next to nothing along it. The two branches carry next to no spin.", "Spins at the conduction edge: the band's two branches lie within 1 meV of each other. Near Γ they have no splitting that is linear in k, or one with a coefficient under 0.05 eV Å."]}, "run_times": {"this_property": ["r²SCAN+SOC single point with band energies (8 atoms, 75 k-points, with a search for the band edges over many further k-points): 17 s on 16 vCPUs (AMD EPYC)."]}}